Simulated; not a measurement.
{"formula": "Zn2Sn3O8", "space_group": "P6_3mc", "property": "electronic permittivity and Born charges", "method": {"name": "HSE06 perturbation theory, with the ions held, on the structure from r²SCAN", "program": "dft", "known_error": "In our tests of HSE06 on 19 crystals without moments, the electronic permittivity was typically 2% from the measured one, and at worst 35% too low."}, "notes": ["The indices and the reflectance, at normal incidence, hold well below the gap and above the vibrations, and the polarisability is by Clausius and Mossotti's relation. A single permittivity is a mean over directions, and the single index and the reflectance follow from the mean electronic permittivity. The principal indices are listed lowest first, and the birefringence is their spread.", "Tensors have x along a and y in the plane of a and b, and a Born tensor is that of the atom at its site's listed position, with a row for each direction of the field. An element's sites are numbered in the structure's order.", "The structure's stability wasn't tested in HSE06.", "The values leave out spin–orbit coupling.", "The remaining notes are on the crystal's structure and ground state.", "The gap of an oxide of Zn, Cd, In or tetravalent Sn in r²SCAN is often half the real one."], "caution": "The crystal's structure or ground state is in some doubt; see the notes after the results.", "values": {"electronic_permittivity": 3.76, "refractive_index": 1.94, "principal_refractive_indices": [1.833, 1.992, 1.992], "birefringence": 0.159, "reflectance_below_the_gap": 0.102, "electronic_polarisability_Å3_per_formula_unit": 18.0, "electronic_permittivity_tensor": [[3.97, 0, 0], [0, 3.97, 0], [0, 0, 3.36]], "born_charges_e": [{"site": "Zn1", "mean": 2.35, "tensor": [[2.33, 0, 0], [0, 2.33, 0], [0, 0, 2.38]]}, {"site": "Zn2", "mean": 2.5, "tensor": [[2.36, 0, 0], [0, 2.36, 0], [0, 0, 2.79]]}, {"site": "Sn", "mean": 3.85, "tensor": [[4.47, -0.23, -0.22], [-0.23, 4.21, 0.13], [-0.31, 0.18, 2.87]]}, {"site": "O1", "mean": -1.92, "tensor": [[-2.21, 0, 0], [0, -2.21, 0], [0, 0, -1.33]]}, {"site": "O2", "mean": -2.25, "tensor": [[-2.23, 0, 0], [0, -2.23, 0], [0, 0, -2.3]]}, {"site": "O3", "mean": -1.98, "tensor": [[-2.15, -0.07, -0.42], [-0.07, -2.23, 0.24], [-0.36, 0.21, -1.58]]}, {"site": "O4", "mean": -2.09, "tensor": [[-2.25, 0.03, 0.11], [0.03, -2.22, -0.07], [0.13, -0.07, -1.8]]}]}, "structure": {"cell": {"a": 6.249, "c": 9.31}, "sites": [["Zn", "2b", "1/3", "2/3", 0], ["Zn", "2b", "1/3", "2/3", 0.3648], ["Sn", "6c", 0.1641, 0.8359, 0.6609], ["O", "2a", 0, 0, 0.0473], ["O", "2b", "1/3", "2/3", 0.7789], ["O", "6c", 0.1661, 0.8339, 0.267], ["O", "6c", 0.484, 0.516, 0.5357]], "relaxed_in": "r²SCAN", "starting_structure": "a calculated one from the Materials Project"}, "ground_state": {"method": "r²SCAN", "program": "dft", "energy_above_hull_meV_per_atom": 84, "magnetic_order": "none"}, "notes_on_the_results": {"notes": ["The remaining notes are on the crystal's structure and ground state.", "Learned potentials relaxed some other structures of this formula and put them higher, and DFT didn't calculate them, so one may still be lower."]}, "run_times": {"this_property": ["HSE06 single point (26 atoms, 18 k-points): 21 s on 16 vCPUs (Intel Xeon).", "HSE06 DFPT permittivity and Born charges with their ground state (26 atoms, 18 k-points, further k-points of its own for the field's response): 1.9 min on 16 vCPUs (AMD EPYC).", "Together these used 35 vCPU-minutes."]}}